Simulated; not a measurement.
{"formula": "HfSiO4", "space_group": "I4_1/amd", "property": "a calculation that gave no result", "of": {"calculation": "a search for hops corrected by DFT", "settings": {"ion": "Hf", "by": "vacancy", "directions": 1}}, "method": {"name": "a search for hops corrected by DFT, for the crystal as relaxed in r²SCAN", "program": "UPET 0.3.1, and the DFT code"}, "notes": ["The remaining notes are on the crystal's structure and ground state.", "The gap in r²SCAN is typically 20 to 30% too narrow, by our tests."], "structure": {"origin_choice": 2, "cell": {"a": 6.582, "c": 5.971}, "sites": [["Hf", "4a", 0, 0.75, 0.125], ["Si", "4b", 0, 0.25, 0.375], ["O", "16h", 0, 0.0654, 0.1949]], "relaxed_in": "r²SCAN", "starting_structure": "a measured one from the Crystallography Open Database"}, "ground_state": {"method": "r²SCAN", "program": "dft", "energy_above_hull_meV_per_atom": 0, "magnetic_order": "none"}, "notes_on_the_results": {"notes": ["No barrier is given for Hf by vacancies, since DFT didn't settle the saddle in 10 steps from the learned potential's structure. The search ran in the learned potential PET-MAD, in a supercell of 48 atoms that repeats every 8.9 Å, with the crystal's lattice held. The vacancy is made by removing Hf⁴⁺, against a uniform background charge. A real vacancy may take a lower charge than that. Energies are counted from the vacancy's lowest form, and the potential's values, with the same correction for the cell's size, are in brackets. Those come from structures that the potential relaxed and DFT didn't. The hop calculated in r²SCAN is one of 3.61 Å along ⟨201⟩, with its saddle at 3.14 eV (2.78). DFT's steps broke off before they had settled the saddle at 3.14 eV, so that energy is only the last step's, and is no result. The potential's own energies, on structures that it relaxed and DFT didn't, give 2.78 eV. Taken as they stand, DFT's give a path in all three directions at 3.14 eV, which includes −0.23 eV for the cell's size, from structures that the potential relaxed and DFT didn't. That figure comes from a run that broke down, so it is no result. In the supercell the potential has 3.01 eV for the saddle that limits its own easiest path, and on the same structures, with no atom moved, a second potential, PET-OMat, has 2.77 eV."]}, "run_times": {"this_calculation": ["The learned potential PET-MAD, relaxations and nudged elastic bands for a vacancy's hops (47 atoms, at least 1 path, minima and saddles relaxed again with 287 atoms): 4.3 min on 16 vCPUs (AMD EPYC).", "The learned potential PET-MAD, finite-difference Hessian to precondition DFT's steps, 2 runs (47 atoms): 36 to 37 s each on 4 vCPUs (AMD EPYC).", "r²SCAN single point, 15 runs (47 atoms, 1 k-point, charged cell): 13 to 38 s each on 4 vCPUs, summing to 6.6 min.", "Together these used 1.7 vCPU-hours."]}}